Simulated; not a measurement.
{"formula": "LaAuO3", "space_group": "Pbcm", "property": "band gap", "method": {"name": "HSE06, without phonons or spin–orbit coupling, but for the values that name the coupling", "program": "dft", "known_error": "In our one test on a compound with trivalent Cu, Ag or Au, the mixed-valent AgO, HSE06's gap was a few tenths of an eV narrower than the measured one, though it often overstates other metals' gaps between d levels."}, "notes": ["If this gap lies between the filled and the empty d levels of Au, excitations within that shell can absorb light far below it.", "HSE06's band edges were sought on its k-mesh, at points where the ground state's bands lie at or near their edges, and where its own levels pointed to a narrower gap. So a place that symmetry doesn't fix is usually taken from those bands, and is only rough.", "The change that spin–orbit coupling makes to the gap is from HSE06 made self-consistent with it.", "Coordinates of k are in the reciprocal axes of the conventional cell."], "structure": {"cell": {"a": 4.045, "b": 13.111, "c": 5.705}, "sites": [["La", "4d", 0.235, 0.0818, 0.25], ["Au", "4d", 0.428, 0.8295, 0.25], ["O", "4c", 0.3311, 0.25, 0], ["O", "8e", 0.2438, 0.5795, 0.5061]], "relaxed_in": "r²SCAN", "starting_structure": "a measured one from the Crystallography Open Database"}, "values": {"band_gap_eV": 3.51, "gap_type": "direct", "valence_top_at": "near k = (0, 0, 0.33)", "conduction_bottom_at": "near k = (0, 0, 0.33)", "least_direct_gap_eV": 3.51, "band_gap_with_spin_orbit_eV": 3.45, "least_direct_gap_with_spin_orbit_eV": 3.45}, "ground_state": {"method": "r²SCAN", "program": "dft", "energy_above_hull_meV_per_atom": 0, "band_gap_eV": 2.25, "band_gap_with_spin_orbit_eV": 2.2, "magnetic_order": "none"}, "notes_on_the_results": {"notes": ["In hindsight, the test on AgO probably shows no error of HSE06's."]}, "run_times": {"this_property": ["HSE06 single point with band energies, 2 runs (20 atoms): 17 s (18 k-points, bands at 1 k-point) and 40 s (32 k-points, bands at 5 k-points) on 16 vCPUs (AMD EPYC).", "HSE06+SOC single point with band energies (20 atoms, 18 k-points, bands at 1 k-point): 1.9 min on 32 vCPUs (AMD EPYC).", "Together these used 75 vCPU-minutes."]}}